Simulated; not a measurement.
{"formula": "Ti4Rh2Zn3", "space_group": "C2/m", "property": "electric field gradients and quadrupole couplings", "method": {"name": "r²SCAN", "program": "dft", "known_error": "In our tests on 74 crystals, none a known magnet or with a U, 83 quadrupole couplings lay typically 10% from the measured ones, but small ones can be far off, and in four salts with nearly degenerate d orbitals Fe's Mössbauer splittings were mostly 1.6 to 3 times too large."}, "notes": ["The gradients are for atoms at rest. Vzz is the tensor's principal value of largest size. A coupling is the size of eQVzz/h, for the isotope's tabulated quadrupole moment Q (Stone, IAEA, INDC(NDS)-0833, 2021). A site's number counts its element's sites in the structure's order.", "The gradients are those of the magnetic state, whose order, uneven filling of the orbitals or slight distortion can give a site a gradient or an asymmetry that the structure's symmetry forbids. Where it makes a site's atoms differ, the largest is given. An NQR line leaves out the hyperfine field of that order, which would split it."], "caution": "Some of these results are doubtful; see the notes after them.", "structure": {"cell": {"a": 13.088, "b": 4.358, "c": 5.129, "beta": 112.33}, "sites": [["Ti", "4i", 0.2247, 0, 0.1516], ["Ti", "4i", 0.4457, 0, 0.2179], ["Rh", "4i", 0.3467, 0, 0.7017], ["Zn", "2a", 0, 0, 0], ["Zn", "4i", 0.1181, 0, 0.5674]], "relaxed_in": "r²SCAN", "starting_structure": "a calculated one from the Alexandria database"}, "values": {"sites": {"Ti1": {"Vzz_1e21_V_per_m2": -2.4, "asymmetry": 0.47, "isotope": "49Ti", "quadrupole_coupling_size_MHz": 14.3, "highest_NQR_line_MHz": 3.0}, "Ti2": {"Vzz_1e21_V_per_m2": 2.96, "asymmetry": 0.77, "isotope": "49Ti", "quadrupole_coupling_size_MHz": 17.7, "highest_NQR_line_MHz": 3.54}, "Rh": {"Vzz_1e21_V_per_m2": 7.58, "asymmetry": 0.25}, "Zn1": {"Vzz_1e21_V_per_m2": 2.99, "asymmetry": 0.27, "Vzz_axis": "at 62° to its shortest bond (to Ti)", "isotope": "67Zn", "quadrupole_coupling_size_MHz": 8.82, "highest_NQR_line_MHz": 2.61}, "Zn2": {"Vzz_1e21_V_per_m2": -2.98, "asymmetry": 0.76, "Vzz_axis": "along b", "isotope": "67Zn", "quadrupole_coupling_size_MHz": 8.79, "highest_NQR_line_MHz": 2.42}}}, "ground_state": {"method": "r²SCAN", "program": "dft", "energy_above_hull_meV_per_atom": 116, "magnetic_order": "antiferromagnetic"}, "notes_on_the_results": {"notes": ["At Ti1, Ti2 and Rh, a coarser mesh of k-points may change the gradient by up to a quarter, or by 0.04 × 10²¹ V/m² where it is small.", "The remaining notes are on the crystal's structure and ground state.", "DFT often gives a metal weak moments that the real one lacks, so this one's may not be real."]}, "run_times": {"this_property": ["r²SCAN single point with electric field gradients, 2 runs (18 atoms, spin-polarised): 2.4 min (735 k-points) and 2.9 min (400 k-points) on 16 vCPUs."]}}